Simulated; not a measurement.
{"formula": "Ba3SrIn2", "space_group": "Pmc2_1", "property": "altermagnetism and spin splitting", "method": {"name": "r²SCAN", "program": "dft", "known_error": "Its classing of a given order agreed with a second analysis for all 137 antiferromagnets in our tests, so it is as sure as the calculated order and structure."}, "caution": "The crystal's structure or ground state is in some doubt; see the notes after the results.", "structure": {"cell": {"a": 5.883, "b": 10.968, "c": 8.051}, "sites": [["Ba", "2a", 0, 0.0615, 0], ["Ba", "2a", 0, 0.3241, 0.3514], ["Ba", "2b", 0.5, 0.1769, 0.7002], ["Sr", "2b", 0.5, 0.4419, 0.0478], ["In", "2a", 0, 0.36, 0.7983], ["In", "2b", 0.5, 0.1484, 0.251]], "relaxed_in": "r²SCAN", "starting_structure": "a calculated one from the Alexandria database"}, "values": {"is_altermagnet": false, "largest_spin_moment_within_a_sphere_μB": 0.17}, "ground_state": {"method": "r²SCAN", "program": "dft", "energy_above_hull_meV_per_atom": 16, "magnetic_order": "antiferromagnetic", "kind_of_order_is_decided_in_this_method": false}, "notes_on_the_results": {"notes": ["In the calculated order, spins are opposed in all of the In1–In1 pairs at 5.06 Å and in none of the In2–In2 pairs at 5.18 Å. An element's sites are numbered as they come in the structure. The real crystal's pattern can be another.", "It isn't an altermagnet, since a translation takes one spin's atoms to the other's, which makes the two spins' bands the same at every k-point. None of the orders that were searched is one.", "The remaining notes are on the crystal's structure and ground state.", "The magnetic order is undecided, since the lowest states are too close to rank with confidence. Only some starts reach its moments, and DFT often gives such a metal moments that the real one lacks, so this one's may not be real."]}}